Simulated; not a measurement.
{"formula": "PtGe13Si17P", "space_group": "P1", "property": "orbital make-up of the electronic states", "method": {"name": "r²SCAN, with Löwdin's projections of the states", "program": "our DFT code", "known_error": "In our tests on 61 crystals, our DFT code and VASP agreed within 0.05 eV on a centre and 1 point on a share nine times in ten, but another choice of orbitals often changes a share by 10 to 60% of itself, and typically moves a centre by 0.1 eV, or by 0.3 for an early metal's d and 0.7 for a metal's p."}, "notes": ["Our DFT code projects the states on free atoms' orbitals, made orthogonal by Löwdin's method, and our own script averages over energy, so counts and shares are approximate.", "A shell's centre is the mean energy of the middle 80% of its filled states, over all its element's atoms, and its marks are the means around their 10% and 90% points. Its count includes its share of the bonds, so a formally empty shell has one too.", "Energies are from the Fermi level, and states are counted down to −12 eV, or −17 for Ge 4s, Ge 4p, Si 3p and P 3p. A shell may have gaps between its marks, so its centre is a mean and needn't be a level. Weight in a distant band can pull a mark far out, and the centre too.", "Densities of states are of both spins, and are converged to about 5%, except beside narrow peaks and in dips. Those at the Fermi level are averaged over about 0.1 eV, so beside a steep edge they take in its tail.", "The rest of the states lies in shells that aren't named, such as most elements' outer s, or in no orbital, as between the atoms. Most metals' empty p shells aren't projected on, so their neighbours' counts and shares take in part of that weight.", "These states are calculated without spin–orbit coupling, which would split Pt 5d."], "values": {"filled_shells": {"Pt 5d": {"electrons_per_atom": 8.9, "centre_eV": -4.14, "lower_mark_eV": -6.0, "upper_mark_eV": -2.0}, "Ge 4s": {"electrons_per_atom": 1.3, "centre_eV": -9.53, "lower_mark_eV": -12.2, "upper_mark_eV": -5.1}, "Ge 4p": {"electrons_per_atom": 2.7, "centre_eV": -3.97, "lower_mark_eV": -9.2, "upper_mark_eV": -1.6}, "Si 3p": {"electrons_per_atom": 2.7, "centre_eV": -4.13, "lower_mark_eV": -9.2, "upper_mark_eV": -1.7}, "P 3p": {"electrons_per_atom": 3.6, "centre_eV": -4.59, "lower_mark_eV": -8.6, "upper_mark_eV": -1.3}}, "states_at_the_fermi_level_per_eV_per_atom": 0.15, "mean_states_per_eV_per_atom_in_ranges_from_the_fermi_level": {"−1.5 to 0 eV": 0.17, "−0.3 to 0 eV": 0.13, "0 to 0.3 eV": 0.11, "0 to 1.5 eV": 0.19}, "shares_at_the_fermi_level_percent": {"Si 3p": 34, "Ge 4p": 28, "Pt 5d": 13, "Ge 4s": 6, "P 3p": 3, "the rest": 15}, "states_at_the_fermi_level_per_eV_per_atom_of_its_element": {"Pt 5d": 0.59, "Ge 4s": 0.023, "Ge 4p": 0.1, "Si 3p": 0.095, "P 3p": 0.16}}, "structure": {"cell": {"a": 6.811, "b": 10.246, "c": 10.298, "alpha": 81.16, "beta": 83.93, "gamma": 71.52}, "sites": [["Pt", "1a", 0.0029, 0.003, 0], ["Ge", "1a", 0.3458, 0.8025, 0.3474], ["Ge", "1a", 0.3504, 0.6703, 0.7218], ["Ge", "1a", 0.3492, 0.2914, 0.8579], ["Ge", "1a", 0.4726, 0.1844, 0.4287], ["Ge", "1a", 0.4858, 0.0526, 0.8064], ["Ge", "1a", 0.4823, 0.6837, 0.9318], ["Ge", "1a", 0.4784, 0.5606, 0.3052], ["Ge", "1a", 0.8447, 0.3563, 0.6653], ["Ge", "1a", 0.863, 0.9712, 0.8035], ["Ge", "1a", 0.8606, 0.6035, 0.9157], ["Ge", "1a", 0.9699, 0.3588, 0.8778], ["Ge", "1a", 0.9776, 0.1169, 0.6182], ["Ge", "1a", 0.9759, 0.5028, 0.4899], ["Si", "1a", 0.3393, 0.5497, 0.105], ["Si", "1a", 0.3365, 0.1726, 0.2231], ["Si", "1a", 0.3502, 0.0404, 0.6032], ["Si", "1a", 0.3491, 0.4198, 0.4789], ["Si", "1a", 0.4658, 0.3173, 0.0614], ["Si", "1a", 0.4724, 0.432, 0.68], ["Si", "1a", 0.4808, 0.8132, 0.5506], ["Si", "1a", 0.48, 0.9408, 0.1723], ["Si", "1a", 0.8281, 0.2225, 0.0545], ["Si", "1a", 0.8482, 0.7394, 0.5343], ["Si", "1a", 0.8464, 0.8751, 0.1561], ["Si", "1a", 0.8472, 0.11, 0.4125], ["Si", "1a", 0.8518, 0.4879, 0.285], ["Si", "1a", 0.9699, 0.8811, 0.3618], ["Si", "1a", 0.9782, 0.7449, 0.7368], ["Si", "1a", 0.9686, 0.2528, 0.2431], ["Si", "1a", 0.9735, 0.636, 0.1179], ["P", "1a", 0.3611, 0.9151, 0.9799]], "relaxed_in": "r²SCAN", "starting_structure": "a calculated one from the Open Quantum Materials Database"}, "ground_state": {"method": "r²SCAN", "program": "our DFT code", "energy_above_hull_meV_per_atom": 66, "magnetic_order": "none"}, "notes_on_the_results": {"notes": ["Within 1.5 eV of the Fermi level the density of states, per eV and atom and averaged over about 0.1 eV, is highest (0.42) at the upper end of that range. Within 1.5 eV of the Fermi level it is lowest (0.053) at −0.35 eV."]}, "run_times": {"this_property": ["Our DFT code, r²SCAN single point with density of states (32 atoms, 96 k-points, 490-point k-mesh for the density of states): 15 min on 16 vCPUs (Intel Xeon)."]}}